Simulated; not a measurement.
{"formula": "NiFe(PO4)2", "space_group": "P2_1/m", "property": "effective masses", "method": {"name": "r²SCAN+U without spin–orbit coupling or phonons, as the bare bands' conductivity masses, averaged over each edge's carriers at 300 K", "program": "The DFT code and BoltzTraP2 26.3.1"}, "notes": ["A carrier's mass is the harmonic mean over directions.", "The distance to the next band is the least at one k-point, among the states within 0.1 eV of the edge.", "The moments are held in their order, which a real crystal may have lost at 300 K. Another order, even of nearly the same energy, can halve or double a heavy mass.", "Values are capped at 50 mₑ. A heavier mass is only rough, and the interpolation's noise can make it far too light.", "These masses can depend strongly on the U, and with the same U two codes differed by a quarter in one of our tests. Real carriers in such a crystal may hop as small polarons, which are left out.", "The remaining notes are on the crystal's structure and ground state.", "In our tests on oxides, the gap in r²SCAN with a U missed measured ones by 0.5 eV on average, and was about as often too wide as too narrow.", "r²SCAN+U can choose the wrong magnetic order, or give one to a crystal that really has none."], "caution": "Some of these results are doubtful; see the notes after them.", "values": {"electron_mass_mₑ": 1.9, "electron_masses_by_direction_mₑ": {"along b": 0.69, "along c": 6.7, "along a": "over 50"}, "electron_density_of_states_mass_mₑ": 4.4, "effective_density_of_conduction_states_at_300_K_per_cm3": 2.3e+20, "distance_to_the_next_conduction_band_of_its_spin_eV": 0.0, "hole_mass_mₑ": 3.0, "hole_masses_by_direction_mₑ": {"along b": 2.2, "at 4° from c": 2.2, "at 4° from the normal to the bc plane": 11}, "hole_density_of_states_mass_mₑ": 6.5, "effective_density_of_valence_states_at_300_K_per_cm3": 4.1e+20, "distance_to_the_next_valence_band_of_its_spin_eV": 0.0}, "structure": {"cell": {"a": 4.739, "b": 5.736, "c": 9.685, "beta": 90.72}, "sites": [["Ni", "2e", 0.0701, 0.25, 0.221], ["Fe", "2e", 0.439, 0.25, 0.7272], ["P", "2e", 0.6129, 0.25, 0.4026], ["P", "2e", 0.8927, 0.25, 0.9129], ["O", "2e", 0.2061, 0.25, 0.8895], ["O", "2e", 0.2911, 0.25, 0.3815], ["O", "2e", 0.66, 0.25, 0.5577], ["O", "2e", 0.8269, 0.25, 0.0665], ["O", "4f", 0.2399, 0.5406, 0.6688], ["O", "4f", 0.2619, 0.5432, 0.1624]], "relaxed_in": "r²SCAN+U (U = 2.4 eV on Ni and 2.5 eV on Fe)", "starting_structure": "a calculated one from the Alexandria database"}, "ground_state": {"method": "r²SCAN+U", "program": "dft", "energy_above_hull_meV_per_atom": 81, "magnetic_order": "antiferromagnetic"}, "notes_on_the_results": {"notes": ["Electrons: 0.69 mₑ along b, 6.71 along c and 120 along a, with a harmonic mean of 1.87. Their density-of-states mass, with all bands and valleys, is 4.43 mₑ. At the edge's own wavevector, the next band of its spin lies 0.02 eV higher. Among the states within 0.1 eV of the edge, that vertical distance falls to zero.", "The gap of these bands, 0.30 eV, is well under HSE06's, 1.42, but HSE06 can overstate the gaps of such compounds, so either may be the nearer.", "The real crystal may be a metal, without these band edges.", "The magnetic cell is twice as large as the crystal's primitive cell. That folds the bands, so the next band can be the same one, brought from another wavevector."], "on_the_method": {"known_error": "We have no test on magnets or on bands as narrow as its holes', whose masses depend strongly on the functional and the U, and whose real carriers often hop as small polarons."}}, "run_times": {"this_property": ["r²SCAN+U single point with band energies, 9 runs (48 atoms, 192 k-points, spin-polarised): from 68 s (bands at 1 k-point) to 3.9 min (bands at 257 k-points) on 16 vCPUs (AMD EPYC), summing to 24 min.", "BoltzTraP2, band interpolation and Boltzmann transport (48 atoms, 22 bands, 472 irreducible k-points): 22 s on 4 vCPUs (AMD EPYC).", "Together these used 6.6 vCPU-hours."]}}